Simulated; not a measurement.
{"formula": "C8H6Cl2Cu2N4", "space_group": "P2_1/c", "property": "band gap under pressure", "method": {"name": "r²SCAN+rVV10, from cells of slightly less and more volume with the shape and atoms relaxed, at 0 K", "program": "dft", "known_error": "In our tests of r²SCAN on nine mostly stiff crystals without moments, the gap's dE/d ln V was on average 1.0 eV from the measured one and its dE/dP 7 meV per GPa, though a soft crystal's error per GPa can be many times that."}, "notes": ["Its molecules, chains or layers are only weakly bound to one another, so the modulus, and any slope per GPa, is rough.", "The remaining notes are on the crystal's structure and ground state.", "r²SCAN binds monovalent Cu in halides too weakly against divalent Cu and the metal, by 0.3 to 0.5 eV for each Cu atom in our tests against measurement. So it makes the real CuCl, CuBr and CuI unstable, and halides with less Cu too stable.", "r²SCAN+rVV10 puts Cu's and Ag's filled d levels too high, so such a compound's gap is typically 0.6 to 1.1 eV too narrow, and can close."], "caution": "Some of these results are doubtful; see the notes after them.", "values": {"gap_slope_with_pressure_meV_per_GPa": null, "gap_slope_with_log_volume_eV": null, "least_direct_gap_slope_with_log_volume_eV": 0.59, "hydrostatic_bulk_modulus_GPa": 20.2}, "structure": {"cell": {"a": 6.293, "b": 13.279, "c": 6.542, "beta": 114.44}, "sites": [["Cu", "4e", 0.0338, 0.2291, 0.218], ["C", "4e", 0.1991, 0.5452, 0.254], ["C", "4e", 0.3076, 0.6148, 0.9293], ["C", "4e", 0.3472, 0.0124, 0.6949], ["C", "4e", 0.415, 0.5249, 0.0317], ["N", "4e", 0.1095, 0.6334, 0.1572], ["N", "4e", 0.1573, 0.6654, 0.9852], ["H", "4e", 0.1472, 0.5206, 0.3847], ["H", "4e", 0.3411, 0.6498, 0.7958], ["H", "4e", 0.4053, 0.0839, 0.779], ["Cl", "4e", 0.2762, 0.1838, 0.0522]], "relaxed_in": "r²SCAN+rVV10", "starting_structure": "a measured one from the Crystallography Open Database"}, "ground_state": {"method": "r²SCAN+rVV10", "program": "dft", "energy_above_hull_meV_per_atom": 297, "band_gap_eV": 0.83, "magnetic_order": "none"}, "notes_on_the_results": {"notes": ["With 2% less and more volume (steps of 0.02 in ln V), and the shape and atoms relaxed, the pressure changes by +0.43 and −0.38 GPa, which is a bulk modulus of 20.2 GPa. Each 1% of volume changes a by 0.08%, b by 0.50% and c by 0.22%, and the angles too.", "The r²SCAN+rVV10 gap changes by −22 meV when squeezed and by −6 meV when stretched. Those make no single slope. The squeezed side alone gives a dE/d ln V of 1.10 eV and the stretched side −0.29, and neither counts as a result.", "The least direct gap changes by −13 meV when squeezed and by +11 meV when stretched, so its dE/d ln V is 0.59 eV and its dE/dP is −29.2 meV per GPa.", "A slope of under 1 eV in the volume is within the method's error, so even its sign is unsure.", "The remaining notes are on the crystal's structure and ground state.", "Its volume ends 5% smaller than in the measured structure from which it began. The calculation leaves out thermal and zero-point expansion."]}, "run_times": {"this_property": ["r²SCAN+rVV10 relaxation in a fixed cell, 9 runs (44 atoms, 84 k-points): from 19 s (3 steps) to 2.7 min (8 steps) on 16 vCPUs, summing to 10 min.", "r²SCAN+rVV10 single point with band energies, 3 runs (44 atoms): from 21 s (48 k-points, bands at 37 k-points) to 26 s (60 k-points, bands at 37 k-points) on 16 vCPUs (Intel Xeon), summing to 69 s.", "Together these used 3.0 vCPU-hours."]}}